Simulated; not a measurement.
{"material": "amorphous Al₅₃Ge₃₆Sr₁₁ oxide", "nominal_atomic_percent": {"Al": 20.19, "Ge": 13.71, "O": 61.9, "Sr": 4.19}, "how_its_cells_were_made": "The learned potential PET-MAD-S 1.6 cooled 6 melts of about 99 atoms (starting temperature 3300 to 3700 K) at 72 to 81 K/ps, with its pressure corrected to DFT's, to 45% of their starting temperature, and then to 300 K in a few ps. VASP, in r²SCAN+rVV10 without spin, then relaxed each glass's atoms and volume at 0 K. Springs kept the hot anions from pairing. So fast a quench leaves more disorder than a real glass has, and the composition may really crystallise or unmix.", "cells": 6, "density": {"method": "The volume that VASP's r²SCAN+rVV10 gave after the learned potential's quench.", "known_error": "It was 4% from the measured density (root mean square) in 45 oxide glasses and dense films.", "g_per_cm3": 3.85}, "thermal_conductivity": {"method": "Calculated by the harmonic theory of Allen and Feldman, in r²SCAN+rVV10 without spin, by our plane-wave PAW DFT code. That relaxed each cell's atoms again at its volume, to 0.003 eV/Å, and found its force constants by perturbation theory, at 500 eV and Γ. They were interpolated to 4×4×4 wavevectors, with the long-ranged forces of the Born charges. A mode's diffusivity sums its couplings to the others by the heat flux, and we gave that sum's delta function a Gaussian's standard deviation of 1.3 to 1.4 meV, which is four spacings of the lower half of the modes. The modes have Bose–Einstein statistics, and the structure is frozen at every temperature. Anharmonicity, the long free paths of sound waves, any electrons' heat and a film's interfaces are left out.", "known_error": "It usually reads low, and it failed its check on films. For about 55 bulk oxide glasses at room temperature, it gave a median 0.8 of the measured value, and 0.65 to 1.1 for eight in ten. About a quarter of those were measured as diffusivities, which we multiplied by our own heat capacities. For 19 oxide and nitride films the median was 0.8 too, but that range was 0.5 to 1.6, and it predicted the changes between one laboratory's films no better than assuming none. In–Zn and In–Ga–Zn oxides read 0.45 to 0.75, and no oxide of Hf or Zr could be checked. Other temperatures are nearly unchecked, and the cold values can be much lower still, as Si₃N₄'s was at 100 K.", "numerical_tests": "In tests on three to fourteen oxide cells each, other k-points, a higher cutoff or HSE06 moved the value at 300 K by under 2%. Twice the atoms moved Al₂O₃'s by 2%, and SiO₂'s by −1 ± 8%. VASP's force constants, with our own sum, agreed within 3% in two cells.", "at_300_k_w_per_m_k": 0.86, "its_standard_error_over_the_cells": 0.01, "by_cell_at_300_k_w_per_m_k": {"1": 0.857, "2": 0.835, "3": 0.858, "4": 0.866, "5": 0.821, "6": 0.926}, "thermal_diffusivity_at_300_k_mm2_per_s": 0.379, "by_temperature_w_per_m_k": {"100 K": 0.422, "150 K": 0.592, "200 K": 0.711, "250 K": 0.798, "300 K": 0.86, "400 K": 0.942, "500 K": 0.989, "600 K": 1.02}}, "minimum_thermal_conductivity": {"method": "Cahill and Pohl's formula, for comparison, with the speeds of sound from Voigt's averages of VASP's r²SCAN+rVV10 elastic constants. For those a learned potential proposed how the ions follow a strain.", "known_error": "For about 75 oxides and nitrides, the value at 300 K was a median 1.0 times the measured one, and 0.7 to 1.6 for eight in ten. Such cells' Young's moduli average about a fifth under the measured ones, so the speeds are probably a tenth low.", "longitudinal_and_transverse_speeds_km_per_s": [5.67, 3.16], "at_300_k_w_per_m_k": 1.1, "at_high_temperature_w_per_m_k": 1.2}, "thermodynamics": {"method": "Our harmonic sums over the same r²SCAN+rVV10 modes of our DFT code, at constant volume.", "known_error": "They weren't checked against measurements. They leave out anharmonicity, expansion, the glass transition and the configurational entropy.", "heat_capacity_j_per_g_k": {"100 K": 0.219, "150 K": 0.341, "200 K": 0.442, "250 K": 0.524, "300 K": 0.588, "400 K": 0.677, "500 K": 0.731, "600 K": 0.765}, "vibrational_entropy_at_300_k_j_per_k_and_mole_of_atoms": 16.6, "zero_point_energy_mev_per_atom": 82.5}, "vibrations": {"method": "Our sums over the same harmonic r²SCAN+rVV10 modes and Allen–Feldman diffusivities of our DFT code, with the cells pooled. A participation ratio is 1 where all atoms share a mode's energy equally.", "known_error": "They weren't checked against measurements. In four cells of various glasses, VASP's wavenumbers agreed within about 5 cm⁻¹ (root mean square). So small a cell describes the lowest band poorly, and overstates a localised mode's participation ratio.", "columns": ["per cent of the modes", "their mean diffusivity in mm²/s", "per cent of the conductivity at 300 K", "their mean participation ratio at Γ", "per cent of the infrared intensity at Γ, by the Born charges of every cell"], "by_wavenumber_per_cm": {"0 to 100": [6.4, 0.681, 16.6, 0.21, 1.0], "100 to 200": [15.0, 0.494, 27.4, 0.37, 2.9], "200 to 300": [15.7, 0.418, 22.5, 0.46, 7.7], "300 to 400": [13.4, 0.347, 14.3, 0.42, 9.8], "400 to 500": [9.7, 0.258, 6.7, 0.36, 8.4], "500 to 600": [9.9, 0.219, 4.8, 0.3, 13.0], "600 to 700": [9.1, 0.205, 3.4, 0.26, 19.0], "700 to 800": [7.7, 0.184, 2.1, 0.18, 18.1], "800 to 900": [8.0, 0.178, 1.6, 0.14, 12.7], "900 to 1000": [4.3, 0.142, 0.5, 0.08, 6.2], "1000 to 1100": [0.7, 0.087, 0.0, 0.03, 1.2], "1100 to 1200": [0.1, 0.014, 0.0, 0.02, 0.2]}}, "dielectric_response": {"method": "Perturbation theory in r²SCAN+rVV10 by our DFT code, on a shifted 2×2×2 mesh, with the ions' part from the harmonic modes at Γ. One soft mode can dominate that part in a cell, so these are medians over every cell.", "known_error": "These weren't themselves checked against measurements. In 356 oxide cells both constants were a median 2% above those of a method in VASP, whose static constant erred by about 25% against measured oxides. That one was 1.6 to 1.8 times too high for five of nine films with much La or Zr, and only 0.4 to 0.6 of the four highest measured constants, those of Nb₂O₅, SrTa₂O₆, LaLuO₃ and a bismuth borate.", "electronic_dielectric_constant": 2.91, "static_dielectric_constant": 9.31, "mean_born_charges_e": {"Al": 2.76, "Ge": 3.31, "O": -1.8, "Sr": 2.52}}, "run_times": ["r²SCAN+rVV10 relaxation, perturbation theory with a field and Allen–Feldman sums in our DFT code, 6 runs (97 to 100 atoms): 394 to 464 s each on 16 vCPUs (AMD EPYC)."]}